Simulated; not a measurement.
{"formula": "SrAgF6", "space_group": "R-3m", "property": "electric field gradients and quadrupole couplings", "method": {"name": "r²SCAN", "program": "dft", "known_error": "In our tests on 74 crystals, none a known magnet or with a U, 83 quadrupole couplings lay typically 10% from the measured ones, but small ones can be far off, and in four salts with nearly degenerate d orbitals Fe's Mössbauer splittings were mostly 1.6 to 3 times too large."}, "notes": ["The gradients are for atoms at rest. Vzz is the tensor's principal value of largest size. A coupling is the size of eQVzz/h, for the isotope's tabulated quadrupole moment Q (Stone, IAEA, INDC(NDS)-0833, 2021).", "The gradients are those of the magnetic state, whose order, uneven filling of the orbitals or slight distortion can give a site a gradient or an asymmetry that the structure's symmetry forbids. Where it makes a site's atoms differ, the largest is given. An NQR line leaves out the hyperfine field of that order, which would split it.", "The remaining notes are on the crystal's structure and ground state.", "Without a U, r²SCAN can turn an insulating oxide or halide with moments into a metal.", "r²SCAN can give a metal moments that are too large, or that the real one lacks, and can choose the wrong order."], "caution": "Some of these results are doubtful; see the notes after them.", "structure": {"cell": {"a": 7.296, "c": 6.966}, "sites": [["Ag", "3a", 0, 0, 0], ["Sr", "3b", 0, 0, 0.5], ["F", "18h", 0.1197, 0.8803, 0.1831]], "relaxed_in": "r²SCAN", "starting_structure": "a calculated one from the Alexandria database"}, "values": {"sites": {"Ag": {"Vzz_1e21_V_per_m2": -0.26, "asymmetry": 0.0}, "Sr": {"Vzz_1e21_V_per_m2": -0.3, "asymmetry": 0.0, "Vzz_axis": "along c", "isotope": "87Sr", "quadrupole_coupling_size_MHz": 2.18, "highest_NQR_line_MHz": 0.364}, "F": {"Vzz_1e21_V_per_m2": 21.5, "asymmetry": 0.24}}}, "ground_state": {"method": "r²SCAN", "program": "dft", "energy_above_hull_meV_per_atom": 14, "magnetic_order": "ferromagnetic", "kind_of_order_is_decided_in_this_method": false}, "notes_on_the_results": {"notes": ["At Ag and F, a coarser mesh of k-points may change the gradient by up to a quarter, or by 0.04 × 10²¹ V/m² where it is small.", "The remaining notes are on the crystal's structure and ground state.", "The crystal lies 14 meV per atom above another structure of this formula, one from Alexandria in space group P-1.", "The magnetic order is undecided, since the lowest states are too close to rank with confidence.", "The Ag ions lie on a symmetry axis and, by a rough count from the net moment, may have their d level partly filled, and no run started from a Jahn–Teller distortion that alternates from ion to ion. So r²SCAN could have missed a gap that needs such a distortion, or an order of the orbitals or charges."]}, "run_times": {"this_property": ["r²SCAN single point with electric field gradients, 2 runs (8 atoms, spin-polarised): 22 s (2,000 k-points) and 41 s (4,394 k-points) on 16 vCPUs (AMD EPYC)."]}}